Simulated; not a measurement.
{"formula": "MnVO3", "space_group": "Pnma", "property": "band gap", "method": {"name": "HSE06, without phonons or spin–orbit coupling", "program": "dft", "known_error": "In our tests on 44 magnetic insulators of 3d metals, HSE06 missed the measured gap, mostly an edge of absorption, by 0.7 eV on average, and was usually too wide."}, "notes": ["HSE06 can hold up moments and open a false gap in a compound that is really a metal, as many with one d electron or a mixed valence are.", "Coordinates of k are in the reciprocal axes of the conventional cell.", "The remaining notes are on the crystal's structure and ground state.", "A real form can lie above another if it is made at high pressure or temperature. DFT can also misrank two forms, as r²SCAN puts rutile above anatase, and hcp Co above bcc.", "r²SCAN+U can choose the wrong magnetic order, or give one to a crystal that really has none."], "caution": "The crystal's structure or ground state is in some doubt; see the notes after the results.", "values": {"band_gap_eV": 1.53, "gap_type": "indirect", "valence_top_at": "zone-boundary point k = (0, 0, 0.5)", "conduction_bottom_at": "Γ", "least_direct_gap_eV": 1.6, "least_direct_gap_at": "zone-boundary point k = (0, 0.5, 0)", "sizes_of_the_largest_moments_within_atomic_spheres_μB": {"Mn": 4.16, "V": 0.78}}, "structure": {"cell": {"a": 5.212, "b": 7.501, "c": 5.118}, "sites": [["Mn", "4c", 0.0483, 0.25, 0.4932], ["V", "4a", 0, 0, 0], ["O", "4c", 0.4509, 0.25, 0.61], ["O", "8d", 0.2023, 0.5574, 0.6798]], "relaxed_in": "r²SCAN+U (U = 1.7 eV on Mn and 1 eV on V)", "starting_structure": "a calculated one from the Materials Project"}, "ground_state": {"method": "r²SCAN+U", "program": "dft", "energy_above_hull_meV_per_atom": 57, "band_gap_eV": 0.42, "magnetic_order": "antiferromagnetic"}, "notes_on_the_results": {"notes": ["The remaining notes are on the crystal's structure and ground state.", "Another structure of this formula, one from OQMD in space group P-1, lies 46 meV per atom below the crystal.", "In its magnetic order, a distortion shifts atoms by up to 0.07 Å, which is averaged out in the structure that is given."]}, "run_times": {"this_property": ["HSE06 single point with band energies (20 atoms, 32 k-points, bands at 2 k-points, spin-polarised): 80 s on 16 vCPUs (AMD EPYC)."]}}